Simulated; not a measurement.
{"formula": "BaSrAs", "space_group": "F-43m", "property": "Bader charges", "method": {"name": "r²SCAN+rVV10, with Bader's analysis of the density", "program": "our DFT code", "known_error": "In our tests on over 100 crystals, our DFT code's and VASP's mean charges of an element differed by 0.01 e in the median, and by about 0.3 e at most, in perchlorates, where our DFT code's match a calculation with all the electrons."}, "notes": ["A Bader charge is not an oxidation state: in a salt it's usually smaller, and in an alloy it also counts how the atoms share the space.", "Our own script averages the atoms' charges, and gives any maximum of the density on a bond between two like atoms of a non-metal or metalloid to those atoms.", "Electrons between the atoms, as in an electride, count as an atom's unless the density has a maximum there."], "values": {"mean_charges_e": {"Ba": 1.06, "Sr": 1.27, "As": -2.32}, "mean_basin_volumes_Å3": {"Ba": 32.9, "Sr": 24.9, "As": 52.6}}, "structure": {"cell": {"a": 7.615}, "sites": [["Ba", "4a", 0, 0, 0], ["Sr", "4b", 0.5, 0.5, 0.5], ["As", "4c", 0.25, 0.25, 0.25]], "relaxed_in": "r²SCAN+rVV10", "starting_structure": "a calculated one from the Open Quantum Materials Database"}, "ground_state": {"method": "r²SCAN+rVV10", "program": "our DFT code", "energy_above_hull_meV_per_atom": 76, "magnetic_order": "none"}, "run_times": {"this_property": ["Our DFT code, r²SCAN+rVV10 single point with Bader charges (3 atoms, 2,000 k-points): 15 s on 4 vCPUs (Intel Xeon)."]}}